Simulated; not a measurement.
{"formula": "Y2Co5Cu5", "space_group": "Pmmm", "property": "relaxed structure and formation energy", "method": {"name": "r²SCAN", "program": "dft", "known_error": "On magnetic metals in our tests, it missed measured formation enthalpies by 0.08 eV per atom and volumes by 2% on average. Its competing phases and elements may have used any of our builds. Put on one zero, their energies agreed within 0.13 meV per atom in nine of ten, but about one magnetic run in fifty ended in another state."}, "notes": ["A learned potential took the relaxation's first steps, and DFT finished it. No distortion of lower symmetry was looked for, except any that an order of spins or orbitals brings, so the crystal may be unstable against one.", "The hull is built from a list of measured and predicted phases of these elements, in the same method. Most of those were relaxed by a learned potential and then loosely by DFT, which in a few left the potential's cell as it was.", "In our tests the cohesive energies of 22 transition metals missed by 0.4 eV per atom on average, and a compound carries its elements' errors in proportion.", "The states at the Fermi level are averaged over about 0.1 eV.", "A label such as Y1 counts that element's sites, in the structure's order.", "The formation energy is relative to hcp Y (ferromagnetic in r²SCAN, unlike the real metal; the moments lower that metal by about 40 meV per Y atom), ferromagnetic fcc Co (lower in r²SCAN than its usual form) and fcc Cu.", "r²SCAN puts the magnetic metals Cr, Fe and Co too low in energy beside many of their compounds, so one that has been made can seem unstable, most of all where that element is among its competing phases. In our tests, the formation energies of CoSb, Co₂P, Zr₂Co, HfCo₂, FeGe, FeSi and Cr₃Si lay about 0.1 to 0.2 eV per atom above measured ones, but those of Pt's alloys with Cr or Fe (CrPt₃, FePt, FePt₃ and Fe₃Pt) lay about as far below.", "r²SCAN can give a metal moments that are too large, or that the real one lacks, and can choose the wrong order."], "values": {"formation_energy_eV_per_atom": -0.091, "energy_above_hull_meV_per_atom": 54, "cohesive_energy_eV_per_atom": 4.37, "band_gap_eV": 0.0, "states_at_fermi_level_per_eV_per_atom": 0.49, "unenhanced_sommerfeld_coefficient_mJ_per_K2_per_mol_of_atoms": 1.15, "density_g_per_cm3": 7.75, "volume_Å3_per_atom": 14.11, "magnetic_order": "antiferromagnetic", "kind_of_order_is_decided_in_this_method": true, "net_moment_μB_per_formula_unit": 0.0, "dimensions_of_bonding": 3, "is_polar": false, "nearest_neighbours_Å": {"Co–Co": 2.4, "Co–Cu": 2.47, "Y–Cu": 2.81}, "neighbours": {"Y1": "10 Cu (4 at 2.81, 2 at 2.83 and 4 at 3.17 Å) and 8 Co at 3.23 Å", "Y2": "6 Cu (4 at 2.81 and 2 at 2.82 Å) and 12 Co at 3.17 Å", "Co1": "4 Co at 2.41 Å, 4 Cu at 2.51 Å and 4 Y at 3.17 Å [icosahedron]", "Co2": "3 Co (1 at 2.40, 1 at 2.41 and 1 at 2.42 Å), 5 Cu (2 at 2.47 and 3 at 2.49 Å) and 4 Y (2 at 3.17 and 2 at 3.23 Å) [icosahedron]", "Cu1": "4 Co at 2.49 Å, 4 Cu at 2.52 Å and 4 Y at 3.17 Å [distorted icosahedron]", "Cu2": "6 Co (4 at 2.47 and 2 at 2.51 Å), 3 Cu (2 at 2.78 and 1 at 2.87 Å) and 3 Y (2 at 2.81 and 1 at 2.83 Å)", "Cu3": "4 Co at 2.49 Å, 5 Cu (2 at 2.52, 2 at 2.78 and 1 at 2.90 Å) and 3 Y (2 at 2.81 and 1 at 2.82 Å)"}, "lowest_mixture_of_other_formulas": [{"formula": "YCo11", "space_group": "I4_1/amd", "share_of_atoms": 0.455, "formation_energy_eV_per_atom": -0.06, "structure_is_from": "our own calculations"}, {"formula": "YCu5", "space_group": "P6/mmm", "share_of_atoms": 0.318, "formation_energy_eV_per_atom": -0.194, "structure_is_from": "the Materials Project"}, {"formula": "YCu2", "space_group": "Imma", "share_of_atoms": 0.227, "formation_energy_eV_per_atom": -0.244, "structure_is_from": "the Materials Project"}], "energy_above_that_mixture_meV_per_atom": 54}, "structure": {"cell": {"a": 4.115, "b": 4.82, "c": 8.534}, "sites": [["Y", "1a", 0, 0, 0], ["Y", "1g", 0, 0.5, 0.5], ["Co", "1d", 0.5, 0, 0.5], ["Co", "4v", 0.5, 0.2494, 0.2553], ["Cu", "1f", 0.5, 0.5, 0], ["Cu", "2q", 0, 0, 0.3318], ["Cu", "2r", 0, 0.5, 0.1699]], "relaxed_in": "r²SCAN", "before_relaxation": {"source": "a calculated one from the Alexandria database", "space_group": "Pmmm", "cell": {"a": 4.083, "b": 4.846, "c": 8.673}, "sites": [["Y", "1a", 0, 0, 0], ["Y", "1g", 0, 0.5, 0.5], ["Co", "1d", 0.5, 0, 0.5], ["Co", "4v", 0.5, 0.253, 0.2582], ["Cu", "1f", 0.5, 0.5, 0], ["Cu", "2q", 0, 0, 0.3312], ["Cu", "2r", 0, 0.5, 0.1724]]}}, "notes_on_the_results": {"notes": ["Another structure of this formula, one from the Materials Project in space group Pmmm too but with its atoms arranged differently, lies 68 meV per atom above the crystal."]}, "run_times": {"relaxation_and_ground_state": ["The learned potential PET-OMat, first guess at the structure, which DFT may not use (12 atoms): 7 s on 4 vCPUs (AMD EPYC).", "r²SCAN single point, 3 runs (12 atoms): from 25 s (252 k-points, light settings) to 56 s (240 k-points, spin-polarised, light settings) on 4 vCPUs (Intel Xeon), summing to 1.8 min.", "r²SCAN single point, 27 runs (spin-polarised): from 7 s (12 atoms, 252 k-points, light settings) to 2.3 min (24 atoms, 252 k-points) on 16 vCPUs, summing to 18 min.", "r²SCAN relaxation, 3 runs (spin-polarised): from 17 s (12 atoms, 252 k-points, 6 steps) to 92 s (24 atoms, 140 k-points, 5 steps) on 16 vCPUs, summing to 2.2 min.", "r²SCAN single point with band energies (24 atoms, 252 k-points, bands at 156 k-points, spin-polarised): 90 s on 16 vCPUs (AMD EPYC).", "Together these used 5.8 vCPU-hours."]}}